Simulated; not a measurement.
{"formula": "NaCa2SbCl8", "space_group": "P2/m", "property": "relaxed structure and formation energy", "method": {"name": "r²SCAN+rVV10", "program": "dft"}, "notes": ["A learned potential took the relaxation's first steps, and DFT finished it. No distortion of lower symmetry was looked for, except any that an order of spins or orbitals brings, so the crystal may be unstable against one.", "The values with spin–orbit coupling rest on a further run, with no atom moved. All the others leave it out.", "The hull is built from a list of measured and predicted phases of these elements, in the same method. Most of those were relaxed by a learned potential and then loosely by DFT, which in a few left the potential's cell as it was.", "A label such as Cl1 counts that element's sites, in the structure's order.", "The formation energy is relative to bcc Na, fcc Ca, rhombohedral Sb and Cl₂ molecules.", "Our list of phases has no other structure of this formula, so none was compared.", "The gap of a halide in r²SCAN+rVV10 is typically 25 to 35% too narrow, by our tests.", "With spin–orbit coupling a gap in r²SCAN+rVV10 is usually too narrow, so it needn't be nearer the real one than the gap without."], "values": {"formation_energy_eV_per_atom": -2.087, "energy_above_hull_meV_per_atom": 42, "cohesive_energy_eV_per_atom": 3.66, "band_gap_eV": 3.29, "gap_is_direct": true, "least_direct_gap_eV": 3.29, "density_g_per_cm3": 2.6, "volume_Å3_per_atom": 27.05, "magnetic_order": "none", "formation_energy_with_spin_orbit_eV_per_atom": -2.083, "band_gap_with_spin_orbit_eV": 3.17, "least_direct_gap_with_spin_orbit_eV": 3.18, "dimensions_of_bonding": 3, "is_polar": false, "nearest_neighbours_Å": {"Sb–Cl": 2.65, "Ca–Cl": 2.67, "Na–Cl": 2.71}, "neighbours": {"Na": "6 Cl (2 at 2.71 and 4 at 2.80 Å) [NaCl₆ octahedron, angles 79 to 101°]", "Ca": "6 Cl (2 at 2.67, 2 at 2.74 and 2 at 2.79 Å) [CaCl₆ octahedron, angles 81 to 98°]", "Sb": "6 Cl (4 at 2.65 and 2 at 2.70 Å) [SbCl₆ octahedron, angles 85 to 95°]", "Cl1": "2 Ca at 2.67 Å and 1 Na at 2.71 Å", "Cl2": "1 Sb at 2.70 Å and 2 Ca at 2.79 Å", "Cl3": "1 Sb at 2.65 Å, 1 Ca at 2.74 Å and 1 Na at 2.80 Å"}, "shortest_distances_of_other_pairs_Å": {"Ca–Ca": 3.97}, "lowest_mixture_of_other_formulas": [{"formula": "CaCl2", "space_group": "Pbca", "share_of_atoms": 0.5, "formation_energy_eV_per_atom": -2.808, "structure_is_by_analogy": true}, {"formula": "SbCl3", "space_group": "Pnma", "share_of_atoms": 0.333, "formation_energy_eV_per_atom": -1.099, "structure_is_from": "the Materials Project"}, {"formula": "NaCl", "space_group": "Fm-3m", "share_of_atoms": 0.167, "formation_energy_eV_per_atom": -2.147, "structure_is_from": "the Materials Project"}], "energy_above_that_mixture_meV_per_atom": 42}, "structure": {"cell": {"a": 6.12, "b": 8.231, "c": 6.445, "beta": 90.32}, "sites": [["Na", "1a", 0, 0, 0], ["Ca", "2l", 0.5, 0.2414, 0.5], ["Sb", "1b", 0, 0.5, 0], ["Cl", "2m", 0.2623, 0, 0.3396], ["Cl", "2n", 0.2547, 0.5, 0.3431], ["Cl", "4o", 0.24, 0.2625, 0.8446]], "relaxed_in": "r²SCAN+rVV10", "before_relaxation": {"source": "a calculated one from the Alexandria database", "space_group": "P2/m", "cell": {"a": 6.316, "b": 8.416, "c": 6.528, "beta": 90.36}, "sites": [["Na", "1a", 0, 0, 0], ["Ca", "2l", 0.5, 0.2415, 0.5], ["Sb", "1b", 0, 0.5, 0], ["Cl", "2m", 0.2832, 0, 0.3277], ["Cl", "2n", 0.273, 0.5, 0.326], ["Cl", "4o", 0.2216, 0.266, 0.829]]}}, "notes_on_the_results": {"notes": ["Through its 6 Cl, Na shares edges with 2 Sb, and corners with 8 Ca. Through its 6 Cl, Ca shares edges with 2 Ca, and corners with 4 Na and 4 Sb. Through its 6 Cl, Sb shares edges with 2 Na, and corners with 8 Ca.", "The CaCl₂ in the mixture lies 10 meV per atom below a measured form, which is in space group Pnnm (COD 1011280).", "No moments survive from a start with parallel spins.", "The band gap is direct, at the zone-boundary point k = (0.5, 0.5, 0). Here k is in the reciprocal axes of the conventional cell."], "on_the_method": {"known_error": "On compounds with a large volume per atom in our tests, it missed measured formation enthalpies by 0.06 eV per atom and volumes by 1.7% on average. Its competing phases and elements may have used any of our builds. Put on one zero, their energies agreed within 0.13 meV per atom in nine of ten, but about one magnetic run in fifty ended in another state."}}, "run_times": {"relaxation_and_ground_state": ["The learned potential PET-MAD, first guess at the structure, which DFT may not use (12 atoms): 14 s on 4 vCPUs (AMD EPYC).", "r²SCAN+rVV10 single point, 2 runs (12 atoms): 15 s (24 k-points) and 30 s (36 k-points, spin-polarised) on 4 vCPUs (Intel Xeon).", "r²SCAN+rVV10 single point (12 atoms, 108 k-points): 4 s on 16 vCPUs (AMD EPYC).", "r²SCAN+rVV10 relaxation (12 atoms, 36 k-points, 6 steps): 8 s on 16 vCPUs (Intel Xeon).", "r²SCAN+rVV10 single point with band energies (12 atoms, 36 k-points, bands at 73 k-points): 5 s on 16 vCPUs (AMD EPYC).", "r²SCAN+rVV10 single point with band energies (12 atoms, 36 k-points, bands at 5 k-points): 16 s on 4 vCPUs (Intel Xeon).", "r²SCAN+rVV10+SOC single point with band energies, 2 runs (12 atoms, 24 k-points): 7 s (with a search for the band edges over many further k-points) and 14 s (bands at 10 k-points) on 16 vCPUs.", "Together these used 15 vCPU-minutes."]}}